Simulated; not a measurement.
{"formula": "NaV6O11", "space_group": "Cmc2_1", "property": "spontaneous polarisation and its reversal", "method": {"name": "r²SCAN+U (U = 1 eV on V), with a search for a non-polar structure from which the Berry phase could be followed, at 0 K", "program": "The DFT code, with our own scripts for that search", "known_error": "The error of these figures isn't known, since our tests against measurement counted no such run."}, "notes": ["References were sought only in the crystal's primitive cell. An antipolar order that needs a larger cell wasn't tried, and could lie far lower, even below the crystal.", "The remaining notes are on the crystal's structure and ground state.", "In our tests on oxides, the gap in r²SCAN with a U missed measured ones by 0.5 eV on average, and was about as often too wide as too narrow.", "r²SCAN+U can choose the wrong magnetic order, or give one to a crystal that really has none."], "caution": "Some of these results are doubtful; see the notes after them.", "values": {"spontaneous_polarisation_μC_per_cm2": null, "switching_barrier_upper_bound_meV_per_atom": null, "polar_well_depth_upper_bound_meV_per_atom": null, "ideal_switching_field_upper_bound_MV_per_cm": null}, "structure": {"cell": {"a": 5.7, "b": 10.143, "c": 13.044}, "sites": [["Na", "4a", 0, 0.157, 0.0069], ["V", "4a", 0, 0.0063, 0.2634], ["V", "4a", 0, 0.1682, 0.5142], ["V", "4a", 0, 0.5021, 0.9104], ["V", "4a", 0, 0.5021, 0.6178], ["V", "8b", 0.2592, 0.2534, 0.2655], ["O", "4a", 0, 0.1582, 0.6755], ["O", "4a", 0, 0.165, 0.3528], ["O", "4a", 0, 0.3276, 0.8471], ["O", "4a", 0, 0.3196, 0.1879], ["O", "4a", 0, 0.339, 0.5173], ["O", "8b", 0.2309, 0.4297, 0.0159], ["O", "8b", 0.2342, 0.0862, 0.8446], ["O", "8b", 0.2477, 0.0832, 0.1905]], "relaxed_in": "r²SCAN+U (U = 1 eV on V)", "starting_structure": "a calculated one from the Materials Project"}, "ground_state": {"method": "r²SCAN+U", "program": "dft", "energy_above_hull_meV_per_atom": 27, "magnetic_order": "ferromagnetic"}, "notes_on_the_results": {"notes": ["No polarisation or barrier is given. The reference is a non-polar structure halfway to the reversed crystal, but it came out with no gap, or one under 0.15 eV, which in a magnet may be a failing of the calculation. Each atom is taken straight to a nearby place of its kind in the reversed copy, so routes on which a group turns far, and most on which layers slide, aren't tried.", "Relaxed with its symmetry held, the reference has space group Cmcm, and came out 3.5 meV per atom above the crystal.", "With its own axes and origin, it has a = 5.693 Å, b = 10.165 Å and c = 13.05 Å, with Na at 4c (0, 0.161, 0.25), V at 4a (0, 0, 0), V at 4c (0, 0.833, 0.25), V at 8d (0.25, 0.25, 0), V at 8f (0, 0.4987, 0.6464), O at 4c (0, 0.6631, 0.25), O at 8f (0, 0.161, 0.5884), O at 8f (0, 0.3243, 0.0793), O at 8g (0.2289, 0.4299, 0.25) and O at 16h (0.2398, 0.0847, 0.0773).", "This reference did relax, but we give no depth for the polar well where a calculation on its route failed or is in doubt.", "With a U this crystal's electrons have several states, which weren't searched again in the reference. That could therefore lie lower, so its energy, the well's depth and the field aren't given as values. Where a reference slides back into the crystal, it is relaxed again from a symmetric filling of the orbitals, which can leave it tens of meV per atom too high."]}, "run_times": {"this_property": ["r²SCAN+U relaxation, 7 runs (36 atoms, spin-polarised): from 35 s (147 k-points, 2 steps) to 2.6 min (75 k-points, 11 steps) on 16 vCPUs, summing to 9.9 min.", "r²SCAN+U single point with band energies, 3 runs (36 atoms, 240 k-points, spin-polarised): from 1.7 min (bands at 15 k-points) to 4.1 min (bands at 136 k-points) on 16 vCPUs (AMD EPYC), summing to 7.8 min.", "Together these used 4.7 vCPU-hours."]}}